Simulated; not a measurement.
{"formula": "InTe", "space_group": "Fm-3m", "property": "orbital make-up of the electronic states", "method": {"name": "r²SCAN+rVV10, with Löwdin's projections of the states", "program": "our DFT code", "known_error": "In our tests on 61 crystals, our DFT code and VASP agreed within 0.05 eV on a centre and 1 point on a share nine times in ten, but another choice of orbitals often changes a share by 10 to 60% of itself, and typically moves a centre by 0.1 eV, or by 0.3 for an early metal's d and 0.7 for a metal's p."}, "notes": ["Our DFT code projects the states on free atoms' orbitals, made orthogonal by Löwdin's method, and our own script averages over energy, so counts and shares are approximate.", "A shell's centre is the mean energy of the middle 80% of its filled states, over all its element's atoms, and its marks are the means around their 10% and 90% points. Its count includes its share of the bonds, so a formally empty shell has one too.", "Energies are from the Fermi level, and states are counted down to −17 eV. A shell may have gaps between its marks, so its centre is a mean and needn't be a level. Weight in a distant band can pull a mark far out, and the centre too.", "Densities of states are of both spins, and are converged to about 5%, except beside narrow peaks and in dips. Those at the Fermi level are averaged over about 0.1 eV, so beside a steep edge they take in its tail.", "The rest of the states lies in shells that aren't named, such as most elements' outer s, or in no orbital, as between the atoms.", "These states are calculated without spin–orbit coupling, which would split In 5p and Te 5p.", "The remaining notes are on the crystal's structure and ground state.", "The measured crystal that matches it was made under high pressure, and may be only metastable at normal pressure.", "A real form can lie above another if it is made at high pressure or temperature. DFT can also misrank two forms, as r²SCAN puts rutile above anatase, and hcp Co above bcc."], "caution": "The crystal's structure or ground state is in some doubt; see the notes after the results.", "structure": {"cell": {"a": 6.19}, "sites": [["In", "4a", 0, 0, 0], ["Te", "4b", 0.5, 0.5, 0.5]], "relaxed_in": "r²SCAN+rVV10", "starting_structure": "a measured one from the Crystallography Open Database"}, "values": {"filled_shells": {"In 5s": {"electrons_per_atom": 1.5, "centre_eV": -4.84, "lower_mark_eV": -8.4, "upper_mark_eV": -0.6}, "In 5p": {"electrons_per_atom": 1.6, "centre_eV": null, "lower_mark_eV": null, "upper_mark_eV": -1.3}, "Te 5s": {"electrons_per_atom": 1.7, "centre_eV": -11.7, "lower_mark_eV": -12.6, "upper_mark_eV": -7.9}, "Te 5p": {"electrons_per_atom": 4.2, "centre_eV": -3.36, "lower_mark_eV": -6.2, "upper_mark_eV": -1.5}}, "states_at_the_fermi_level_per_eV_per_atom": 0.45, "mean_states_per_eV_per_atom_in_ranges_from_the_fermi_level": {"−1.5 to 0 eV": 0.26, "−0.3 to 0 eV": 0.38, "0 to 0.3 eV": 0.58, "0 to 1.5 eV": 0.33}, "shares_at_the_fermi_level_percent": {"Te 5p": 41, "In 5s": 36, "In 5p": 18, "Te 5s": 2, "the rest": 3}, "states_at_the_fermi_level_per_eV_per_atom_of_its_element": {"In 5s": 0.32, "In 5p": 0.16, "Te 5s": 0.02, "Te 5p": 0.36}}, "ground_state": {"method": "r²SCAN+rVV10", "program": "our DFT code", "energy_above_hull_meV_per_atom": 48, "magnetic_order": "none"}, "notes_on_the_results": {"notes": ["Part of In 5p lies far down, among the s bands, which pull its lower mark down to −12.0 eV, and can pull its centre too, which comes out at −4.99 eV, so neither is given as a value.", "Within 1.5 eV of the Fermi level the density of states, per eV and atom and averaged over about 0.1 eV, is highest (0.62) at +0.15 eV. It stays above half of that from −0.38 to +0.83 eV. Within 1.5 eV of the Fermi level it is lowest (0.010) at the upper end of that range.", "The remaining notes are on the crystal's structure and ground state.", "The crystal lies 48 meV per atom above another structure of this formula, one built by analogy with a form of InSe, in space group R3m."]}, "run_times": {"this_property": ["Our DFT code, r²SCAN+rVV10 single point with density of states (2 atoms, 10×10×10 k-mesh, 18×18×18 k-mesh for the density of states): 9 s on 4 vCPUs (Intel Xeon)."]}}